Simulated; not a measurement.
{"material": "P6₃/mmc CrSb(10-11) on Fm-3m ZrN(100)", "family": "joints between two conductors", "design": {"substrate": "ZrN", "film": "CrSb", "fit": 1}, "method": "One abrupt interface between two stoichiometric slabs in vacuum, at 0 K, with the film strained to the substrate. Indices are on the axes of each space group's standard setting. Each crystal was relaxed beforehand in r²SCAN+rVV10 in VASP. The learned potential PET-MAD ranked its faces and endings, and with D3 chose the arrangement, and but for magnetic metals and some other magnets set the film's thinning and inner displacements and each slab's far face, which DFT holds as they are. r²SCAN+rVV10 in our DFT code (PAW, 480 eV, dipole correction) relaxed up to 6 Å on each side of the interface, and the same atoms of each slab alone, for up to three pairs of endings. The values are those of the pair with the highest work of separation less the cost of its two cuts, which is the potential's less what the bare slabs gain in DFT.", "check_against_measurements": {"summary": "The works were compared with published values for 30 pairs. The 6 pairs of solid elements, whose values rest on estimated surface energies, were 0.27 J/m² off (root mean square), but the 24 of a metal on a carbide, nitride or boride, mostly measured as liquid drops and then raised by 28% (the median by which the solid metals' calculated surface energies exceed their liquids' measured surface tensions), were 1.3 J/m² too high on average, and their differences hardly beat predicting none (1.15 against 1.26 J/m²). The work functions of 41 faces, nearly all of elements, were 0.31 eV off, and 0.11 eV too low on average. Works between other compounds, and the distance, are unchecked. About a fifth of the library was added after this comparison: most of its magnets, ordered alloys and semimetals, every crystal of over 24 atoms, and those with Pr, Nd or a noble gas.", "properties": {"work of separation": {"bar": "missed, with an error in a change of 1.18 J/m², against a bar of 0.45 and 1.44 for predicting no change", "least_change_taken_as_resolved": "1.45 J/m²"}, "contact potential": {"bar": "missed, with an error in a change of 0.41 eV, against a bar of 0.30 and 0.82 for predicting no change", "least_change_taken_as_resolved": "0.45 eV"}}}, "warnings": ["r²SCAN often makes a magnetic metal's moments too large, as it may CrSb's.", "Nothing tests how far the two crystals would react in time, or whether this interface could be grown. Other faces, endings or oxygen contents can give very different values."], "substrate": {"formula": "ZrN", "space_group": "Fm-3m", "lattice_lengths_A": [4.58, 4.58, 4.58], "face": "(100)", "cells_in_the_ending": 1, "outer_planes_before_relaxing": "ZrN, ZrN at 2.3 Å", "on_the_relaxed_bare_face": "each element's outermost atom lies at a depth of 0.0 Å for N and 0.2 Å for Zr", "bare_work_function_eV": 2.15}, "film": {"formula": "CrSb", "space_group": "P6_3/mmc", "lattice_lengths_A": [4.161, 4.161, 5.501], "face": "(10-11)", "cells_in_the_ending": 1, "outer_planes_before_relaxing": "Cr, CrSb at 1.4 Å, Sb at 1.8 Å", "on_the_relaxed_bare_face": "each element's outermost atom lies at a depth of 0.0 Å for Cr and 1.1 Å for Sb", "space_group_note": "The group is that without the spins. The cell was relaxed in a magnetic order of lower symmetry.", "note": "The lattice lengths are the unstrained crystal's, and the bare levels the strained film's.", "bare_work_function_eV": 3.63}, "fit": "3 cells of CrSb(10-11) on 8 of ZrN(100), with [01-1-1] along [001], in 83.9 Å² and 144 atoms; the film is strained by +3.8% and −1.5% in the plane and −1.2% along its normal", "values": {"work_of_separation_J_per_m2": 1.97, "shortest_distance_across_A": 2.0, "contact_potential_eV": 1.48}, "standard_errors": {}, "definitions": {"work_of_separation_J_per_m2": "The energy to part the interface into two relaxed slabs, with the film still strained.", "shortest_distance_across_A": "The shortest distance between an atom of the substrate and one of the film.", "contact_potential_eV": "The film's work function less the substrate's, on the bare faces that join."}, "search": ["the learned potential PET-MAD, with D3's dispersion, relaxed 32 placings of 2 pairs of endings, and has a work of separation of 2.83 J/m² for this one", "ZrN ends, before relaxing and in one cell of its face, in ZrN, ZrN at 2.3 Å", "CrSb ends, before relaxing and in one cell of its face, in Cr, CrSb at 1.4 Å, Sb at 1.8 Å", "the potential has no spin, and was given V in place of Cr", "in the search, magnetic CrSb kept its bulk's structure throughout"], "other_endings": ["in the same DFT with CrSb ending in CrSb, Sb at 0.5 Å, Cr at 1.8 Å, which ranks 0.21 J/m² behind: contact potential +2.65 eV and work of separation 1.80 J/m², with a bare work function of 4.80 eV for CrSb and Cr–N nearest across (its joined cell's furthest atom, of Cr, moved 0.41 Å)"], "bonding": "shortest distance across 2.00 Å (Cr–N, the film's atom first); contacts within 1.17 times their covalent radii and 0.7 Å of both atoms' shortest: Cr–N 3.6 per nm² at 2.00–2.08 Å, Cr–Zr 7.2 per nm² at 2.77–3.55 Å, Sb–Zr 4.8 per nm² at 3.19–3.44 Å", "magnetism": ["bulk CrSb is antiferromagnetic, with 3.4 µB on Cr, which came lowest from 6 collinear starts in VASP's r²SCAN before it was relaxed, by 107 meV for each magnetic atom; longer and non-collinear orders weren't tried, and the real crystal's may differ", "in our DFT code's spheres, which differ from VASP's, its magnetic atoms nearest the interface have 2.5 to 2.8 µB on Cr, against 3.8 µB on Cr at the bare face; inside the slab they have 3.2 µB on Cr", "CrSb's cells are counted as magnetic ones, and its slab's moments needn't cancel", "with spins started as in the bulk, the joined cell has −1.6 µB, and its parts −2.5"], "moments_of_the_structures_atoms_bohr_magnetons": [0.01, -0.0, 0.0, 0.0, -0.0, 0.0, 0.0, -0.01, 0.01, 0.01, 0.01, -0.0, 0.0, -0.0, 0.0, 0.0, -0.0, 0.0, 0.0, -0.0, 0.0, 0.01, 0.01, -0.01, 0.0, -0.0, 0.0, 0.0, 0.0, 0.0, 0.0, -0.01, -0.03, 0.01, 0.01, -0.02, 0.0, -0.0, 0.0, 0.0, -0.0, 0.0, 0.01, -0.01, -0.02, 0.01, 0.0, -0.03, 0.0, -0.0, 0.0, 0.0, 0.0, 0.0, 0.01, -0.01, -0.03, 0.01, -0.0, -0.02, -0.0, -0.0, 0.0, 0.0, 0.0, 0.0, 0.0, -0.0, -0.0, 0.01, 0.01, 0.05, 0.0, -0.0, 0.0, 0.0, -0.0, 0.0, 0.01, -0.0, 0.01, 0.01, 0.01, 0.0, 0.0, -0.0, 0.0, 0.0, -0.0, 0.0, 0.01, -0.0, 0.0, 0.01, 0.01, -0.01, -0.12, -3.56, 0.09, 3.09, 0.01, -3.18, 0.02, 3.24, -0.01, -3.17, 0.0, 3.3, 0.02, -3.26, -0.02, 2.81, -0.12, -3.57, 0.09, 3.08, 0.01, -3.18, 0.02, 3.24, -0.01, -3.17, 0.0, 3.21, 0.02, -3.11, -0.02, 2.52, -0.12, -3.56, 0.09, 3.09, 0.01, -3.19, 0.02, 3.24, -0.03, -3.26, 0.0, 3.31, -0.0, -3.27, -0.0, 2.82], "structure": {"cell_A": [[6.477, 6.477, 0.0], [-6.477, 6.477, 0.0], [0.0, 0.0, 38.4]], "symbols": "Zr N Zr N Zr N Zr N Zr N Zr N Zr N Zr N Zr N Zr N Zr N Zr N Zr N Zr N Zr N Zr N Zr N Zr N Zr N Zr N Zr N Zr N Zr N Zr N Zr N Zr N Zr N Zr N Zr N Zr N Zr N Zr N Zr N Zr N Zr N Zr N Zr N Zr N Zr N Zr N Zr N Zr N Zr N Zr N Zr N Zr N Zr N Zr N Sb Cr Sb Cr Sb Cr Sb Cr Sb Cr Sb Cr Sb Cr Sb Cr Sb Cr Sb Cr Sb Cr Sb Cr Sb Cr Sb Cr Sb Cr Sb Cr Sb Cr Sb Cr Sb Cr Sb Cr Sb Cr Sb Cr Sb Cr Sb Cr", "substrate_atoms": 96, "positions_from_the_learned_potential_A": [[-1.62, 4.86, 7.41], [-3.23, 6.48, 7.2], [3.24, 9.71, 9.59], [-1.62, 4.86, 9.56], [-1.62, 4.86, 11.87], [-0.0, 3.24, 11.87], [-3.24, 3.24, 14.16], [-1.62, 4.86, 14.16], [-1.56, 4.86, 16.43], [-3.23, 3.24, 16.45], [-3.1, 3.28, 18.66], [-1.56, 4.86, 18.69], [-1.62, 8.1, 7.41], [-3.23, 9.72, 7.2], [-3.24, 6.48, 9.59], [-1.62, 8.1, 9.56], [-1.62, 8.1, 11.87], [-0.0, 6.48, 11.87], [-3.24, 6.48, 14.16], [-1.62, 8.1, 14.16], [-1.62, 8.09, 16.41], [-3.23, 6.47, 16.45], [-3.1, 6.44, 18.66], [-1.62, 8.11, 18.63], [-4.86, 8.1, 7.41], [0.0, 3.24, 7.2], [-0.0, 12.95, 9.59], [-4.86, 8.1, 9.56], [1.62, 1.62, 11.87], [-3.24, 6.48, 11.87], [0.0, 0.0, 14.16], [1.62, 1.62, 14.16], [1.61, 1.62, 16.5], [-0.0, 12.95, 16.44], [6.36, 6.42, 18.66], [-4.85, 7.96, 18.77], [1.62, 4.86, 7.41], [0.0, 6.48, 7.2], [-0.0, 3.24, 9.59], [1.62, 4.86, 9.56], [1.62, 4.86, 11.87], [3.24, 3.24, 11.87], [0.0, 3.24, 14.16], [1.62, 4.86, 14.16], [1.6, 4.86, 16.52], [0.02, 3.22, 16.54], [-0.01, 3.16, 18.99], [1.59, 4.86, 18.68], [1.62, 8.1, 7.41], [0.0, 9.72, 7.2], [-0.0, 6.48, 9.59], [1.62, 8.1, 9.56], [1.62, 8.1, 11.87], [3.24, 6.48, 11.87], [0.0, 6.48, 14.16], [1.62, 8.1, 14.16], [1.61, 8.09, 16.5], [0.02, 6.49, 16.53], [-0.01, 6.56, 18.99], [1.63, 8.24, 18.77], [-4.86, 4.86, 7.41], [-6.47, 6.48, 7.2], [-0.0, 9.71, 9.59], [-4.86, 4.86, 9.56], [1.62, 11.34, 11.87], [3.24, 9.72, 11.87], [-0.0, 9.72, 14.16], [1.62, 11.34, 14.16], [-4.84, 4.86, 16.45], [-0.0, 9.72, 16.44], [-0.12, 9.77, 18.65], [-4.83, 4.86, 18.83], [-1.62, 11.34, 7.41], [3.24, 6.48, 7.2], [-3.24, 9.71, 9.59], [-1.62, 11.33, 9.56], [4.86, 4.86, 11.87], [-0.0, 9.72, 11.87], [3.24, 3.24, 14.16], [4.86, 4.86, 14.16], [4.81, 4.86, 16.41], [3.22, 3.23, 16.53], [-3.22, 9.69, 18.85], [4.81, 4.86, 18.63], [-1.62, 1.62, 7.41], [-3.23, 3.24, 7.2], [3.24, 6.48, 9.59], [-1.62, 1.62, 9.56], [4.86, 8.1, 11.87], [6.48, 6.48, 11.87], [3.24, 6.48, 14.16], [4.86, 8.1, 14.16], [-1.62, 1.62, 16.42], [3.22, 6.48, 16.53], [3.26, 6.51, 18.83], [4.86, 8.08, 18.64], [0.48, 2.71, 31.2], [5.17, 7.03, 30.95], [3.39, 9.18, 30.7], [-5.52, 7.03, 29.46], [5.01, 7.03, 28.22], [3.23, 9.18, 27.97], [1.45, 2.71, 27.73], [-0.98, 2.71, 26.49], [3.06, 9.18, 25.24], [1.28, 2.71, 25.0], [-0.5, 0.55, 24.75], [3.55, 7.03, 23.51], [1.12, 2.71, 22.27], [5.81, 7.03, 22.02], [-2.44, 2.71, 21.77], [-4.87, 7.03, 20.53], [0.48, 7.03, 31.2], [-1.31, 4.87, 30.95], [-3.09, 7.03, 30.7], [0.96, 4.87, 29.46], [-1.47, 4.87, 28.22], [-3.25, 7.03, 27.97], [1.45, 7.03, 27.73], [-0.98, 7.03, 26.49], [-3.41, 7.03, 25.24], [1.28, 7.03, 25.0], [-0.5, 4.87, 24.75], [-2.93, 4.87, 23.51], [1.12, 7.03, 22.27], [-0.66, 4.87, 22.02], [-2.44, 7.03, 21.77], [1.6, 4.87, 20.53], [0.48, 11.34, 31.2], [-1.31, 9.18, 30.95], [3.39, 4.87, 30.7], [0.96, 9.18, 29.46], [-1.47, 9.18, 28.22], [3.23, 4.87, 27.97], [1.45, 11.34, 27.73], [-0.98, 11.34, 26.49], [3.06, 4.87, 25.24], [1.28, 11.34, 25.0], [-0.5, 9.18, 24.75], [-2.93, 9.18, 23.51], [1.12, 11.34, 22.27], [-0.66, 9.18, 22.02], [4.03, 4.87, 21.77], [1.6, 9.18, 20.53]], "relaxed_positions_A": [[-1.62, 4.86, 7.41], [-3.23, 6.48, 7.2], [3.24, 9.71, 9.59], [-1.62, 4.86, 9.56], [-1.62, 4.86, 11.87], [0.0, 3.24, 11.87], [-3.24, 3.24, 14.16], [-1.62, 4.86, 14.16], [-1.58, 4.86, 16.42], [-3.24, 3.24, 16.49], [-3.2, 3.27, 18.7], [-1.62, 4.86, 18.65], [-1.62, 8.1, 7.41], [-3.23, 9.72, 7.2], [-3.24, 6.48, 9.59], [-1.62, 8.1, 9.56], [-1.62, 8.1, 11.87], [0.0, 6.48, 11.87], [-3.24, 6.48, 14.16], [-1.62, 8.1, 14.16], [-1.62, 8.09, 16.41], [-3.24, 6.48, 16.49], [-3.2, 6.44, 18.7], [-1.62, 8.12, 18.62], [-4.86, 8.1, 7.41], [0.0, 3.24, 7.2], [-0.0, 12.95, 9.59], [-4.86, 8.1, 9.56], [1.62, 1.62, 11.87], [-3.24, 6.48, 11.87], [0.0, 0.0, 14.16], [1.62, 1.62, 14.16], [1.61, 1.64, 16.47], [0.0, 12.95, 16.5], [6.44, 6.43, 18.71], [-4.85, 8.06, 18.73], [1.62, 4.86, 7.41], [0.0, 6.48, 7.2], [-0.0, 3.24, 9.59], [1.62, 4.86, 9.56], [1.62, 4.86, 11.87], [3.24, 3.24, 11.87], [0.0, 3.24, 14.16], [1.62, 4.86, 14.16], [1.6, 4.86, 16.51], [0.01, 3.23, 16.59], [-0.04, 3.2, 18.92], [1.6, 4.86, 18.72], [1.62, 8.1, 7.41], [0.0, 9.72, 7.2], [-0.0, 6.48, 9.59], [1.62, 8.1, 9.56], [1.62, 8.1, 11.87], [3.24, 6.48, 11.87], [0.0, 6.48, 14.16], [1.62, 8.1, 14.16], [1.61, 8.08, 16.47], [0.01, 6.49, 16.59], [-0.04, 6.52, 18.92], [1.62, 8.14, 18.73], [-4.86, 4.86, 7.41], [-6.47, 6.48, 7.2], [-0.0, 9.71, 9.59], [-4.86, 4.86, 9.56], [1.62, 11.34, 11.87], [3.24, 9.72, 11.87], [0.0, 9.72, 14.16], [1.62, 11.34, 14.16], [-4.84, 4.86, 16.4], [0.0, 9.72, 16.5], [-0.04, 9.76, 18.7], [-4.84, 4.86, 18.6], [-1.62, 11.34, 7.41], [3.24, 6.48, 7.2], [-3.24, 9.71, 9.59], [-1.62, 11.33, 9.56], [4.86, 4.86, 11.87], [0.0, 9.72, 11.87], [3.24, 3.24, 14.16], [4.86, 4.86, 14.16], [4.83, 4.86, 16.39], [3.23, 3.23, 16.57], [-3.21, 9.7, 18.82], [4.87, 4.86, 18.62], [-1.62, 1.62, 7.41], [-3.23, 3.24, 7.2], [3.24, 6.48, 9.59], [-1.62, 1.62, 9.56], [4.86, 8.1, 11.87], [6.48, 6.48, 11.87], [3.24, 6.48, 14.16], [4.86, 8.1, 14.16], [-1.61, 1.63, 16.41], [3.23, 6.48, 16.57], [3.27, 6.49, 18.82], [4.86, 8.07, 18.62], [0.42, 2.7, 31.26], [5.12, 7.02, 31.01], [3.34, 9.18, 30.77], [-5.57, 7.02, 29.53], [4.96, 7.02, 28.28], [3.18, 9.18, 28.04], [1.39, 2.7, 27.79], [-1.04, 2.7, 26.55], [3.01, 9.19, 25.24], [1.24, 2.72, 25.06], [-0.52, 0.55, 24.83], [3.54, 7.03, 23.51], [1.02, 2.83, 22.39], [5.86, 7.03, 21.99], [-2.39, 2.73, 21.74], [-4.87, 7.42, 20.71], [0.42, 7.02, 31.26], [-1.36, 4.86, 31.01], [-3.14, 7.02, 30.77], [0.91, 4.86, 29.53], [-1.52, 4.86, 28.28], [-3.3, 7.02, 28.04], [1.39, 7.02, 27.79], [-1.04, 7.02, 26.55], [-3.47, 7.01, 25.24], [1.24, 7.01, 25.06], [-0.56, 4.86, 24.87], [-2.95, 4.86, 23.49], [1.02, 6.9, 22.39], [-0.68, 4.86, 21.99], [-2.39, 7.0, 21.74], [1.58, 4.86, 20.72], [0.42, 11.34, 31.26], [-1.36, 9.18, 31.01], [3.34, 4.86, 30.77], [0.91, 9.18, 29.53], [-1.52, 9.18, 28.28], [3.18, 4.86, 28.04], [1.39, 11.34, 27.79], [-1.04, 11.34, 26.55], [3.04, 4.86, 25.24], [1.23, 11.34, 24.95], [-0.52, 9.18, 24.83], [-2.94, 9.18, 23.51], [1.16, 11.34, 22.08], [-0.62, 9.17, 21.99], [4.08, 4.86, 21.73], [1.61, 8.79, 20.71]], "largest_force_eV_per_A": 0.058}, "run_times": ["structure search with the learned potential PET-MAD and D3 (144 atoms): 230 s on 16 vCPUs (AMD EPYC).", "r²SCAN+rVV10 relaxation of a slab in our DFT code, 5 runs (48 to 144 atoms): 85 to 1,708 s each on 16 vCPUs (AMD EPYC, Intel Xeon).", "r²SCAN+rVV10 single point of a slab in our DFT code, 2 runs (144 atoms): 346 to 414 s each on 60 vCPUs (AMD EPYC, Intel Xeon).", "r²SCAN+rVV10 single point of a slab in our DFT code, 3 runs (48 to 96 atoms): 107 to 153 s each on 16 vCPUs (Intel Xeon)."]}